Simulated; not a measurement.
{"formula": "Hf3Zn2Al4", "space_group": "C2/m", "property": "relaxed structure and formation energy", "method": {"name": "r²SCAN", "program": "dft", "known_error": "On alloys and other crystals with few anions or none in our tests, it missed measured formation enthalpies by 0.05 eV per atom and volumes by 1.5% on average. Its competing phases and elements may have used any of our builds. Put on one zero, their energies agreed within 0.13 meV per atom in nine of ten, but about one magnetic run in fifty ended in another state."}, "notes": ["A learned potential took the relaxation's first steps, and DFT finished it. No distortion of lower symmetry was looked for, except any that an order of spins or orbitals brings, so the crystal may be unstable against one.", "The values with spin–orbit coupling rest on a further run, with no atom moved. All the others leave it out.", "The hull is built from a list of measured and predicted phases of these elements, in the same method. Most of those were relaxed by a learned potential and then loosely by DFT, which in a few left the potential's cell as it was.", "In our tests the cohesive energies of 22 transition metals missed by 0.4 eV per atom on average, and a compound carries its elements' errors in proportion.", "The states at the Fermi level are averaged over about 0.1 eV.", "A label such as Hf1 counts that element's sites, in the structure's order.", "The formation energy is relative to hcp Hf, hcp Zn and fcc Al.", "Our list of phases has no other structure of this formula, so none was compared."], "structure": {"cell": {"a": 9.786, "b": 4.345, "c": 8.149, "beta": 117.66}, "sites": [["Hf", "2a", 0, 0, 0], ["Hf", "4i", 0.3352, 0, 0.3325], ["Zn", "4i", 0.3859, 0, 0.7183], ["Al", "4i", 0.0582, 0, 0.388], ["Al", "4i", 0.2784, 0, 0.9405]], "relaxed_in": "r²SCAN", "before_relaxation": {"source": "a calculated one from the Alexandria database", "space_group": "C2/m", "cell": {"a": 9.851, "b": 4.377, "c": 8.217, "beta": 117.98}, "sites": [["Hf", "2a", 0, 0, 0], ["Hf", "4i", 0.3349, 0, 0.3322], ["Zn", "4i", 0.3865, 0, 0.719], ["Al", "4i", 0.0577, 0, 0.3882], ["Al", "4i", 0.2783, 0, 0.9404]]}}, "values": {"formation_energy_eV_per_atom": -0.425, "energy_above_hull_meV_per_atom": 54, "cohesive_energy_eV_per_atom": 4.47, "band_gap_eV": 0.0, "states_at_fermi_level_per_eV_per_atom": 0.26, "unenhanced_sommerfeld_coefficient_mJ_per_K2_per_mol_of_atoms": 0.61, "density_g_per_cm3": 8.38, "volume_Å3_per_atom": 17.05, "magnetic_order": "none", "formation_energy_with_spin_orbit_eV_per_atom": -0.425, "band_gap_with_spin_orbit_eV": 0.0, "states_at_fermi_level_with_spin_orbit_per_eV_per_atom": 0.25, "dimensions_of_bonding": 3, "is_polar": false, "nearest_neighbours_Å": {"Zn–Al": 2.48, "Hf–Al": 2.93}, "neighbours": {"Hf1": "8 Al (2 at 2.94, 4 at 2.95 and 2 at 2.98 Å), 4 Zn at 2.98 Å and 2 Hf at 3.14 Å", "Hf2": "8 Al at 2.93 to 2.98 Å, 4 Zn (1 at 2.94, 1 at 2.95 and 2 at 2.96 Å) and 2 Hf at 3.11 and 3.14 Å", "Zn": "5 Al (3 at 2.48 to 2.49 and 2 at 3.09 to 3.17 Å) and 6 Hf at 2.94 to 2.98 Å", "Al1": "3 Zn (2 at 2.49 and 1 at 3.09 Å), 2 Al at 2.56 and 3.14 Å and 6 Hf (1 at 2.94, 1 at 2.95 and 4 at 2.96 Å)", "Al2": "2 Zn at 2.48 and 3.17 Å, 3 Al (2 at 2.54 and 1 at 3.14 Å) and 6 Hf (2 at 2.93, 2 at 2.95 and 2 at 2.98 Å)"}, "shortest_distances_of_other_pairs_Å": {"Zn–Zn": 3.96}, "lowest_mixture_of_other_formulas": [{"formula": "Hf2ZnAl3", "space_group": "R-3m", "share_of_atoms": 0.667, "formation_energy_eV_per_atom": -0.5, "structure_is_from": "the Materials Project"}, {"formula": "HfZnAl", "space_group": "Imma", "share_of_atoms": 0.333, "formation_energy_eV_per_atom": -0.435, "structure_is_from": "the Materials Project"}], "energy_above_that_mixture_meV_per_atom": 54}, "notes_on_the_results": {"notes": ["No lower state came from starting with parallel spins.", "Its electrons could fill whole bands, but these overlap the next by at least 1.04 eV."]}, "run_times": {"relaxation_and_ground_state": ["The learned potential PET-MAD, first guess at the structure, which DFT may not use (9 atoms): 10 s on 4 vCPUs (AMD EPYC).", "r²SCAN single point, 2 runs (9 atoms): 11 s (240 k-points, light settings) and 15 s (72 k-points, spin-polarised) on 4 vCPUs (AMD EPYC).", "r²SCAN single point, 3 runs (9 atoms): from 7 s (240 k-points, spin-polarised, light settings) to 11 s (576 k-points) on 16 vCPUs (AMD EPYC), summing to 26 s.", "r²SCAN relaxation, 2 runs (9 atoms): 10 s (240 k-points, 5 steps) and 17 s (576 k-points, 4 steps) on 16 vCPUs (AMD EPYC).", "r²SCAN single point with band energies (9 atoms, 288 k-points, bands at 414 k-points): 9 s on 16 vCPUs (AMD EPYC).", "r²SCAN single point with density of states (9 atoms, 144 k-points, 1,152-point k-mesh for the density of states): 10 s on 16 vCPUs (AMD EPYC).", "r²SCAN+SOC single point with density of states (9 atoms, 144 k-points, 1,152-point k-mesh for the density of states): 33 s on 16 vCPUs (AMD EPYC).", "Together these used 30 vCPU-minutes."]}}